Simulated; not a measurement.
{"material": "amorphous SiO₂/largely crystalline HfO₂ with an oxide layer of 75% Zr and 25% P", "family": "dipole layers between amorphous silica and largely crystalline hafnia", "design": {"dopant": "P", "codopant": "Zr", "share": 75}, "added_cations_1e14_per_cm2": {"P": 1.81, "Zr": 5.44}, "method": "Learned potentials made this structure. NEP89 quenched the two films, and PET-MAD relaxed them, and then, with every mass set to 25 u, melted the middle of the stack at 5000 K, held it at 3200 K for 4.5 ps, cooled it to 1400 K in 9 ps and then to 100 K, and relaxed it. r²SCAN at 500 eV (PAW, Γ point, dipole correction) then relaxed it for up to 12 steps, towards 0.12 eV/Å. Atoms tagged 0 stayed where the potentials put them, and those tagged 2 moved as one body. The undoped stacks' and crystalline oxides' values were calculated beforehand in the DFT code, with the same PAW files. A threshold shift is the vacuum step of a blank, which is the same stack with a layer of HfO₂, less this stack's. In trials with P alone, no chain of bonds joined the silica to the hafnia in 3 of 16 cells. The shift of such a cell is that of two separate faces with the oxide between them, and not of a bonded gate stack.", "check_against_measurements": "This method missed its check: for six elements, differences between mean shifts were 0.32 V off, where 0.25 was allowed and predicting no change gives 0.44. That supports a large change's direction, and not its size. The other quantities are unchecked. No measured shift was compared for P. No measured shift was compared for Zr.", "limits": "There is no silicon channel, gate metal or fixed charge, and the layer was put at the interface by hand. The potentials have no explicit long-range electrostatics. PET-MAD's energies favour large dipoles more than r²SCAN's do, so it probably exaggerates differences between layers. The slab's free faces can set its gap. The melt's height is fixed by an assumed volume for each oxide, which the added thickness mostly repeats.", "note": "This is one small glass. Its step scatters from glass to glass by 0.6 to 1.2 V, depending on the layer, so only the mean of many is a prediction. A state's shares are as the DFT code divides it among the atoms, and another division would give other shares.", "zero_of_the_shifts": "The blank only adds HfO₂ to HfO₂, which should shift nothing, yet its vacuum step lies 0.26 ± 0.05 V from that of the stack with no layer, for an unknown cause. So the zero of these shifts is unsure by about that much, and those from the blank were mostly more negative than the measured ones. This layer's mean shift is negative from the blank and positive from the stack with no layer, so the calculation doesn't show which way it moves a threshold.", "threshold_shift_of_all_cells_V": {"mean": -0.114, "standard_error": 0.075, "cells": 125, "mean_from_the_stack_with_no_layer": 0.138}, "r2SCAN": {"vacuum_step_hafnia_less_silica_eV": -1.658, "slab_gap_eV": 4.061, "highest_filled_state_shares": {"O": 0.94, "Si": 0.0, "Hf": 0.01, "P": 0.0, "Zr": 0.05}, "lowest_empty_state_shares": {"O": 0.39, "Si": 0.0, "Hf": 0.61, "P": 0.0, "Zr": 0.0}, "threshold_shift_V": 0.05, "largest_force_left_eV_per_angstrom": 0.101, "dopants": {"P": {"effective_coordination_number": 3.97, "oxygen_bond_angstrom": 1.531, "share_of_its_oxygens_on_Si": 0.25, "share_of_its_oxygens_on_Hf": 0.25}, "Zr": {"effective_coordination_number": 4.92, "oxygen_bond_angstrom": 2.064, "share_of_its_oxygens_on_Si": 0.09, "share_of_its_oxygens_on_Hf": 0.52}}, "Si_O_Si_bridges": 46, "oxygens_on_one_Si": 4, "O_O_bonds": 0}, "structure_from_the_learned_potentials": {"cell_angstrom": [10.5, 10.5, 29.0], "elements": "O O O Si O Si O Si O O O Si Si O Si O Si O O Si O O O Si Si O O O Si Si O Si O Si O Si O Si O Si O O Si O Si O O O O Si O O O O O O O O O O Si O Si O Si O O O O O Si O Hf Hf O Hf O O O O O O Hf O Hf Hf O Hf O Hf O O O O O Hf Hf Hf O O Hf O Hf O O O O Hf Hf O O O Hf O O O Hf O O Hf O O O Hf O O O O O O Hf O Hf O O O Hf O O Hf O O Hf O O O O O O O P O O Zr O Zr O O Zr O O O Zr O O Zr Zr P O", "tags": "1110100110100011111010010000001110010101011001001011010100111100100011102221121221221211112211121112121211212121221211222122212121112122121212211111111111111111111111111", "positions_angstrom": [[2.757, 5.629, 9.741], [1.836, 2.447, 13.379], [3.584, 1.683, 11.531], [3.048, 6.274, 8.314], [7.286, 6.413, 11.597], [3.704, 4.766, 5.849], [3.866, 1.414, 7.359], [3.276, 0.379, 10.622], [0.375, 8.654, 11.912], [5.513, 8.206, 5.234], [6.161, 4.08, 11.611], [8.765, 9.824, 6.167], [5.03, 0.634, 8.176], [2.208, 0.648, 5.41], [1.917, 8.434, 11.329], [4.556, 0.205, 9.646], [5.631, 7.193, 8.908], [8.272, 8.808, 11.479], [8.413, 1.544, 9.713], [8.962, 6.721, 6.358], [7.147, 5.818, 18.292], [8.94, 5.704, 7.638], [10.147, 10.12, 5.322], [2.25, 5.553, 11.254], [7.987, 1.631, 8.153], [7.657, 6.452, 5.387], [0.04, 3.918, 8.795], [5.44, 9.821, 7.285], [5.764, 9.775, 5.678], [8.961, 4.293, 8.434], [2.997, 9.608, 11.616], [6.865, 8.002, 11.624], [1.958, 0.436, 9.649], [3.611, 1.467, 5.759], [2.461, 5.691, 5.246], [6.722, 3.237, 12.862], [8.666, 0.412, 7.356], [8.71, 1.77, 11.285], [1.766, 6.825, 7.493], [1.074, 9.72, 9.028], [6.324, 6.992, 7.431], [8.044, 4.548, 9.751], [2.52, 2.826, 11.986], [6.371, 1.542, 8.226], [6.106, 6.777, 5.826], [9.574, 0.52, 11.837], [8.414, 3.063, 7.504], [5.112, 5.533, 5.423], [1.728, 8.378, 9.706], [1.471, 6.856, 5.884], [6.15, 8.192, 10.105], [10.062, 9.704, 9.634], [4.819, 0.511, 5.082], [0.656, 5.205, 11.129], [8.879, 8.308, 6.763], [5.722, 5.712, 9.592], [3.632, 4.993, 7.469], [3.628, 3.132, 5.436], [2.413, 7.024, 11.926], [9.58, 3.131, 11.338], [9.662, 9.532, 11.209], [7.974, 4.036, 13.495], [1.202, 9.896, 5.829], [1.726, 8.403, 5.349], [6.83, 5.188, 10.639], [1.096, 9.805, 7.433], [4.09, 7.516, 8.512], [7.354, 10.024, 5.35], [7.372, 1.893, 12.222], [1.535, 2.814, 10.689], [0.278, 3.773, 10.446], [10.402, 6.494, 5.616], [4.274, 9.398, 23.484], [9.531, 9.393, 23.496], [5.421, 0.645, 23.918], [0.601, 7.738, 18.45], [7.359, 9.232, 18.316], [0.494, 2.393, 22.099], [9.698, 6.238, 17.946], [5.746, 5.897, 22.099], [5.417, 4.148, 23.913], [1.858, 7.708, 20.18], [4.27, 5.894, 23.483], [8.277, 2.393, 21.913], [8.199, 6.596, 16.518], [1.612, 0.645, 22.381], [9.689, 4.258, 19.804], [8.528, 5.939, 19.811], [1.402, 4.267, 16.443], [5.906, 3.99, 18.53], [0.497, 9.395, 22.101], [8.272, 5.896, 21.912], [2.178, 0.619, 20.149], [1.895, 4.169, 20.198], [2.09, 9.409, 18.138], [1.606, 7.644, 22.377], [0.732, 4.081, 18.392], [3.234, 9.262, 19.791], [7.078, 7.568, 20.24], [2.98, 0.65, 23.856], [0.733, 0.711, 18.438], [0.174, 7.639, 23.911], [3.314, 5.865, 19.755], [5.416, 7.645, 23.914], [4.594, 5.833, 18.096], [10.05, 2.387, 18.137], [8.235, 0.645, 23.874], [5.875, 7.673, 18.529], [4.271, 2.394, 23.486], [4.844, 9.605, 18.638], [3.02, 5.891, 21.894], [6.203, 10.435, 16.163], [1.608, 4.143, 22.379], [3.025, 9.406, 21.896], [4.45, 4.166, 19.983], [5.752, 9.398, 22.104], [3.274, 2.488, 19.832], [3.579, 2.67, 15.501], [2.977, 4.146, 23.852], [9.528, 2.39, 23.496], [0.492, 5.892, 22.096], [7.315, 2.399, 18.228], [8.231, 7.646, 23.869], [6.862, 4.146, 22.395], [0.174, 4.142, 23.913], [9.671, 7.653, 20.025], [3.024, 2.393, 21.895], [1.982, 6.169, 14.495], [2.978, 7.647, 23.846], [4.84, 1.961, 18.751], [8.642, 9.473, 19.822], [10.067, 9.486, 18.232], [9.526, 5.891, 23.495], [1.912, 5.959, 18.28], [8.23, 4.144, 23.869], [8.28, 9.403, 21.913], [8.605, 2.404, 19.749], [0.178, 0.642, 23.916], [9.821, 0.711, 20.02], [6.866, 0.646, 22.398], [3.846, 7.916, 16.064], [5.751, 2.395, 22.105], [6.861, 7.646, 22.396], [2.022, 2.469, 18.321], [1.27, 9.147, 14.28], [1.283, 0.809, 16.341], [9.929, 5.505, 13.83], [7.157, 4.104, 20.236], [5.718, 3.513, 16.51], [7.229, 0.627, 20.183], [4.784, 3.582, 15.306], [8.42, 4.81, 15.726], [4.334, 5.026, 15.129], [2.358, 9.493, 15.828], [6.124, 8.436, 13.008], [5.461, 8.949, 15.019], [3.05, 4.382, 12.048], [4.392, 7.563, 19.998], [2.846, 6.111, 16.201], [3.91, 10.097, 14.775], [9.175, 7.726, 15.327], [6.426, 7.574, 16.443], [1.476, 2.582, 15.317], [1.194, 7.632, 16.418], [5.57, 3.067, 14.016], [0.42, 7.374, 14.401], [6.266, 0.539, 18.039], [9.166, 4.36, 14.437], [9.989, 3.119, 14.74]]}, "structure_after_r2SCAN": {"cell_angstrom": [10.5, 10.5, 29.0], "elements": "O O O Si O Si O Si O O O Si Si O Si O Si O O Si O O O Si Si O O O Si Si O Si O Si O Si O Si O Si O O Si O Si O O O O Si O O O O O O O O O O Si O Si O Si O O O O O Si O Hf Hf O Hf O O O O O O Hf O Hf Hf O Hf O Hf O O O O O Hf Hf Hf O O Hf O Hf O O O O Hf Hf O O O Hf O O O Hf O O Hf O O O Hf O O O O O O Hf O Hf O O O Hf O O Hf O O Hf O O O O O O O P O O Zr O Zr O O Zr O O O Zr O O Zr Zr P O", "tags": "1110100110100011111010010000001110010101011001001011010100111100100011102221121221221211112211121112121211212121221211222122212121112122121212211111111111111111111111111", "positions_angstrom": [[2.796, 5.629, 9.738], [1.895, 2.39, 13.22], [3.702, 1.692, 11.454], [3.048, 6.274, 8.314], [7.329, 6.392, 11.543], [3.704, 4.766, 5.849], [3.866, 1.414, 7.359], [3.339, 0.37, 10.6], [0.422, 8.587, 11.862], [5.513, 8.206, 5.234], [6.24, 4.026, 11.589], [8.765, 9.824, 6.167], [5.03, 0.634, 8.176], [2.208, 0.648, 5.41], [1.992, 8.449, 11.322], [4.601, 0.144, 9.628], [5.629, 7.168, 8.89], [8.345, 8.77, 11.345], [8.48, 1.508, 9.686], [8.962, 6.721, 6.358], [7.658, 5.815, 18.054], [8.94, 5.704, 7.638], [10.147, 10.12, 5.322], [2.308, 5.54, 11.247], [7.987, 1.631, 8.153], [7.657, 6.452, 5.387], [0.04, 3.918, 8.795], [5.44, 9.821, 7.285], [5.764, 9.775, 5.678], [8.961, 4.293, 8.434], [3.082, 9.607, 11.596], [6.95, 7.98, 11.509], [2.006, 0.437, 9.651], [3.611, 1.467, 5.759], [2.461, 5.691, 5.246], [6.894, 3.172, 12.784], [8.666, 0.412, 7.356], [8.847, 1.713, 11.236], [1.766, 6.825, 7.493], [1.142, 9.713, 9.016], [6.324, 6.992, 7.431], [8.07, 4.517, 9.76], [2.634, 2.833, 11.875], [6.371, 1.542, 8.226], [6.106, 6.777, 5.826], [9.7, 0.461, 11.798], [8.414, 3.063, 7.504], [5.112, 5.533, 5.423], [1.816, 8.386, 9.699], [1.471, 6.856, 5.884], [6.188, 8.18, 10.042], [10.128, 9.67, 9.589], [4.819, 0.511, 5.082], [0.72, 5.189, 11.118], [8.879, 8.308, 6.763], [5.725, 5.69, 9.587], [3.632, 4.993, 7.469], [3.628, 3.132, 5.436], [2.436, 7.019, 11.92], [9.719, 3.064, 11.306], [9.736, 9.484, 11.149], [8.136, 4.007, 13.392], [1.202, 9.896, 5.829], [1.726, 8.403, 5.349], [6.848, 5.16, 10.615], [1.096, 9.805, 7.433], [4.09, 7.516, 8.512], [7.354, 10.024, 5.35], [7.517, 1.821, 12.166], [1.677, 2.864, 10.56], [0.365, 3.767, 10.404], [10.402, 6.494, 5.616], [4.934, 9.375, 23.21], [10.19, 9.37, 23.222], [6.08, 0.622, 23.644], [1.146, 7.72, 18.192], [7.946, 9.192, 18.037], [1.154, 2.37, 21.825], [10.133, 6.369, 17.662], [6.406, 5.874, 21.824], [6.076, 4.125, 23.639], [2.473, 7.681, 19.9], [4.93, 5.872, 23.209], [8.936, 2.371, 21.639], [8.638, 6.717, 16.267], [2.272, 0.622, 22.107], [10.266, 4.271, 19.506], [9.1, 5.946, 19.524], [1.728, 4.252, 16.223], [6.481, 4.019, 18.259], [1.157, 9.372, 21.826], [8.932, 5.874, 21.638], [2.767, 0.585, 19.893], [2.511, 4.151, 19.943], [2.641, 9.378, 17.858], [2.266, 7.621, 22.103], [1.317, 4.024, 18.186], [3.813, 9.246, 19.508], [7.703, 7.575, 19.982], [3.64, 0.627, 23.582], [1.291, 0.674, 18.2], [0.834, 7.617, 23.637], [3.884, 5.862, 19.471], [6.076, 7.623, 23.64], [5.142, 5.874, 17.856], [10.615, 2.359, 17.874], [8.894, 0.623, 23.6], [6.415, 7.664, 18.321], [4.931, 2.372, 23.211], [5.41, 9.546, 18.341], [3.679, 5.869, 21.62], [6.707, 10.464, 15.913], [2.268, 4.12, 22.104], [3.685, 9.383, 21.622], [5.032, 4.142, 19.669], [6.412, 9.375, 21.83], [3.867, 2.445, 19.561], [3.75, 2.602, 15.3], [3.637, 4.124, 23.578], [10.188, 2.368, 23.221], [1.151, 5.869, 21.821], [7.872, 2.412, 17.934], [8.891, 7.623, 23.595], [7.522, 4.123, 22.121], [0.833, 4.119, 23.639], [10.292, 7.634, 19.801], [3.684, 2.37, 21.621], [2.253, 5.98, 14.262], [3.637, 7.624, 23.572], [5.433, 1.823, 18.615], [9.23, 9.445, 19.549], [10.623, 9.463, 17.982], [10.186, 5.868, 23.22], [2.425, 5.927, 18.013], [8.89, 4.122, 23.595], [8.94, 9.38, 21.639], [9.168, 2.392, 19.456], [0.838, 0.62, 23.642], [10.409, 0.7, 19.758], [7.526, 0.624, 22.124], [4.212, 7.86, 15.696], [6.41, 2.373, 21.831], [7.521, 7.624, 22.122], [2.6, 2.421, 18.045], [1.802, 8.986, 13.926], [1.606, 0.717, 16.092], [10.167, 5.416, 13.674], [7.763, 4.08, 19.966], [5.916, 3.325, 16.388], [7.849, 0.611, 19.904], [5.002, 3.443, 15.171], [8.637, 4.87, 15.582], [4.675, 4.914, 14.971], [2.736, 9.456, 15.549], [6.256, 8.452, 12.886], [5.826, 8.981, 14.851], [3.153, 4.382, 12.006], [4.978, 7.554, 19.789], [3.196, 6.076, 15.906], [4.312, 10.209, 14.701], [9.57, 7.762, 14.974], [6.842, 7.613, 16.229], [1.639, 2.535, 15.156], [1.587, 7.598, 16.134], [5.787, 2.881, 13.926], [0.788, 7.296, 14.075], [6.837, 0.52, 17.767], [9.351, 4.33, 14.311], [10.125, 3.071, 14.668]]}, "run_times": ["melt and quench of 2 cells with the learned potential PET-MAD, 64 runs (169 atoms): 2,249 to 5,240 s each on 4 vCPUs (AMD EPYC, Intel Xeon).", "r²SCAN relaxation, 126 runs (169 atoms): 118 to 813 s each on 16 vCPUs (AMD EPYC, Intel Xeon).", "HSE06 single point, 3 runs (169 atoms): 500 to 731 s each on 16 vCPUs (AMD EPYC)."]}